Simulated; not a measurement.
{"formula": "Cs2(H3PO4)(SeO4)", "space_group": "P2_1/c", "property": "refractive index and optical absorption", "method": {"name": "r²SCAN by independent particles, moved to HSE06's gap, without excitons, local fields, phonons or spin–orbit coupling", "program": "dft", "known_error": "In our tests on 54 crystals with direct gaps over 1.2 eV, it missed the refractive index measured below the gap by 3% on average, while Abbe numbers were about a quarter too high, and absorption near the edge was often only half the measured."}, "notes": ["The onsets share the error of HSE06's gap. In our tests on 19 crystals other than halides to which it gave over 6 eV, HSE06 missed the measured gap, mostly an edge of absorption, by 0.65 eV on average, and was usually too narrow.", "The remaining notes are on the crystal's structure and ground state.", "The gap in r²SCAN is typically 20 to 30% too narrow, by our tests."], "structure": {"cell": {"a": 12.243, "b": 7.906, "c": 10.163, "beta": 90.7}, "sites": [["Cs", "4e", 0.0567, 0.1581, 0.3288], ["Cs", "4e", 0.4446, 0.6574, 0.6778], ["H", "4e", 0.1899, 0.0531, 0.0681], ["H", "4e", 0.2354, 0.5098, 0.2678], ["H", "4e", 0.298, 0.626, 0.928], ["P", "4e", 0.1751, 0.6675, 0.4346], ["Se", "4e", 0.3192, 0.1592, 0.5633], ["O", "4e", 0.0863, 0.7058, 0.9244], ["O", "4e", 0.1705, 0.5719, 0.5702], ["O", "4e", 0.1685, 0.5266, 0.3263], ["O", "4e", 0.1996, 0.2471, 0.0804], ["O", "4e", 0.2928, 0.7444, 0.4236], ["O", "4e", 0.3206, 0.061, 0.4193], ["O", "4e", 0.3336, 0.0159, 0.6815], ["O", "4e", 0.4191, 0.2043, 0.0721]], "relaxed_in": "r²SCAN", "starting_structure": "a calculated one from the Materials Project"}, "values": {"refractive_index_at_long_wavelengths": 1.55, "electronic_permittivity": 2.42, "refractive_index_at_589_nm": 1.57, "refractive_index_at_589_nm_by_polarisation": {"at 29° from c": 1.55, "at 28° from a": 1.57, "along b": 1.58}, "birefringence_at_long_wavelengths": 0.032, "birefringence_at_589_nm": 0.033, "abbe_number": 67, "onset_of_direct_absorption_at_1_per_μm_eV": 7.18, "onset_above_band_gap_eV": 0.68, "onset_of_direct_absorption_at_10_per_μm_eV": 7.67, "direct_absorption_at_589_nm_per_μm": 0, "efficiency_of_an_ideal_solar_cell_0.5_μm_thick_by_direct_absorption_percent": 0.0}, "ground_state": {"method": "r²SCAN", "program": "dft", "energy_above_hull_meV_per_atom": 0, "magnetic_order": "none"}, "notes_on_the_results": {"notes": ["Every transition is moved up by 1.25 eV, which makes the least direct gap 6.51 eV, as in HSE06. That is also its band gap, to within 0.02 eV.", "The transition across r²SCAN's least direct gap, at Γ, is forbidden or nearly so: its Kane energy 2|p|²/m is under 0.01 eV. The first transition at that point whose mean Kane energy is 1 eV or more lies 0.95 eV higher.", "Direct absorption that is under 1 per μm, but can still matter in a thick piece, begins at the least direct gap of 6.51 eV.", "Some polarisation reaches 1 per μm at 7.12 eV, and at 7.26 eV all of them do, a spread of 0.14 eV. The first polarisation lies along b and the last nearly perpendicular to the ab plane, 90° apart.", "Up to 14 eV, the mean ε₂, smoothed by 0.1 eV, has peaks of 2.4 at 8.4 eV, 2.2 at 11.9 eV and 2.2 at 12.7 eV."]}, "run_times": {"this_property": ["HSE06 single point with band energies (60 atoms, 8 k-points, bands at 5 k-points): 63 s on 32 vCPUs (AMD EPYC).", "r²SCAN single point with independent-particle optics (60 atoms, 24 k-points, 12-point k-mesh for the optics, 379 bands, k·p interpolation between the k-points): 78 s on 16 vCPUs (AMD EPYC).", "r²SCAN single point with independent-particle optics (60 atoms, 24 k-points, 1 k-point for the optics, 121 empty bands): 42 s on 16 vCPUs (AMD EPYC).", "Together these used 66 vCPU-minutes."]}}